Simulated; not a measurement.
{"formula": "MgZn2F6", "space_group": "P4_2/mnm", "property": "electronic permittivity and Born charges", "method": {"name": "HSE06 perturbation theory, with the ions held, on the structure from r²SCAN", "program": "dft", "known_error": "In our tests of HSE06 on 19 crystals without moments, the electronic permittivity was typically 2% from the measured one, and at worst 35% too low."}, "notes": ["The indices and the reflectance, at normal incidence, hold well below the gap and above the vibrations, and the polarisability is by Clausius and Mossotti's relation. A single permittivity is a mean over directions, and the single index and the reflectance follow from the mean electronic permittivity. The principal indices are listed lowest first, and the birefringence is their spread.", "Tensors have x along a and y in the plane of a and b, and a Born tensor is that of the atom at its site's listed position, with a row for each direction of the field. An element's sites are numbered in the structure's order.", "The structure's stability wasn't tested in HSE06.", "The remaining notes are on the crystal's structure and ground state.", "The gap of a halide in r²SCAN is typically 25 to 35% too narrow, by our tests."], "values": {"electronic_permittivity": 2.17, "refractive_index": 1.47, "principal_refractive_indices": [1.463, 1.463, 1.489], "birefringence": 0.026, "reflectance_below_the_gap": 0.036, "electronic_polarisability_Å3_per_formula_unit": 6.8, "electronic_permittivity_tensor": [[2.14, 0, 0], [0, 2.14, 0], [0, 0, 2.22]], "born_charges_e": [{"site": "Mg", "mean": 2.09, "tensor": [[2.05, 0.09, 0], [0.09, 2.05, 0], [0, 0, 2.17]]}, {"site": "Zn", "mean": 2.26, "tensor": [[2.2, 0.12, 0], [0.12, 2.2, 0], [0, 0, 2.38]]}, {"site": "F1", "mean": -1.1, "tensor": [[-1.03, -0.28, 0], [-0.28, -1.03, 0], [0, 0, -1.24]]}, {"site": "F2", "mean": -1.1, "tensor": [[-1.1, -0.36, 0.08], [-0.36, -1.1, 0.08], [0.06, 0.06, -1.11]]}]}, "structure": {"cell": {"a": 4.677, "c": 9.3}, "sites": [["Mg", "2a", 0, 0, 0], ["Zn", "4e", 0, 0, 0.3336], ["F", "4f", 0.2996, 0.2996, 0], ["F", "8j", 0.3046, 0.3046, 0.3365]], "relaxed_in": "r²SCAN", "starting_structure": "a calculated one from the Alexandria database"}, "ground_state": {"method": "r²SCAN", "program": "dft", "energy_above_hull_meV_per_atom": 2, "magnetic_order": "none"}, "run_times": {"this_property": ["HSE06 single point (18 atoms, 18 k-points): 11 s on 16 vCPUs (Intel Xeon).", "HSE06 DFPT permittivity and Born charges with their ground state (18 atoms, 18 k-points, further k-points of its own for the field's response): 25 s on 16 vCPUs (AMD EPYC).", "Together these used 9.6 vCPU-minutes."]}}